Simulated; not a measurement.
{"formula": "Ti2CrAl", "space_group": "P4/mmm", "property": "magnetocrystalline anisotropy and orbital moments", "method": {"name": "r²SCAN with spin–orbit coupling, in the projected form, by second variation, summed by tetrahedra", "program": "dft", "known_error": "On 20 ferromagnetic metals in our tests, given their measured structures and orders, it had the measured easy direction for 16 and the anisotropy constant within a factor of two for 10, but another order can reverse its sign. r²SCAN has no unique form for spins that can tilt. On 60 random magnets with small cells, in the DFT code but with smearing, older PAW data and coarser k-meshes, the spin–orbit part in its multicollinear form, which we trust less, differed from the projected form's by a median of 21%, and had the other sign for 6. In the projected form, second variation came within 10% of self-consistent runs for 56 of the 58 of those that had both."}, "notes": ["The anisotropy is for 0 K, and includes the dipolar energy. We haven't tested the orbital moments against measurements.", "The remaining notes are on the crystal's structure and ground state.", "r²SCAN puts the magnetic metals Cr, Fe and Co too low in energy beside many of their compounds, so one that has been made can seem unstable, most of all where that element is among its competing phases.", "r²SCAN can give a metal moments that are too large, or that the real one lacks, and can choose the wrong order."], "caution": "Some of these results are doubtful; see the notes after them.", "structure": {"cell": {"a": 3.14, "c": 6.129}, "sites": [["Ti", "2g", 0, 0, 0.2259], ["Cr", "1c", 0.5, 0.5, 0], ["Al", "1d", 0.5, 0.5, 0.5]], "relaxed_in": "r²SCAN", "starting_structure": "a calculated one from the Alexandria database"}, "values": {"anisotropy_constant_MJ_per_m3": -0.0019, "anisotropy_energy_meV_per_magnetic_atom": -0.0007, "easy_plane_at_right_angles_to": "c", "direction_is_clear_of_the_k_point_error": false, "orbital_moments_μB": {"spins along c": {"Ti": -0.004, "Cr": -0.004}, "spins along a": {"Ti": -0.005, "Cr": -0.005}}}, "ground_state": {"method": "r²SCAN", "program": "dft", "energy_above_hull_meV_per_atom": 54, "magnetic_order": "antiferromagnetic"}, "notes_on_the_results": {"notes": ["In the calculated order, spins are parallel out to 4.44 Å, and opposed in all of the Cr–Cr pairs at 6.13 Å and in none at 6.28 Å. The real crystal's pattern can be another.", "Spin–orbit coupling is added to the collinear state by second variation. In r²SCAN the spin moments within atomic spheres are Ti ±0.40, Cr ±1.13 μB. The magnetic atoms are taken to be those of Cr.", "The spins come out lying in the plane at right angles to c. Along c they cost 0.0007 meV per magnetic atom more, so K = −0.0019 MJ/m³, to within about 0.0013 from the k-points and how they are summed. K is too near its error, so which direction is easier isn't settled.", "In meV per magnetic atom, the energy along a less that along c is made of +0.0008 from spin–orbit coupling in second variation with smearing, +0.0009 from removing the smearing and −0.0024 from the dipolar fields between the atoms (without a sample's shape). Half the change in each element's spin–orbit energy is Ti −0.0042, Cr +0.0043, Al +0.0007. That splits what two elements cause together equally between them, and would add up to the first part if second order were exact. The shares leave out what removing the smearing adds, so they are at best a rough guide to which element causes the anisotropy.", "Orbital moments are means over a site's atoms, projected on orthogonalised (Löwdin) atomic orbitals, in second variation, and positive where parallel to the atom's spin.", "The elements' parts nearly cancel, so second variation may be far off a self-consistent result.", "The dipolar part is summed over the spin density of the run without spin–orbit coupling. It leaves out each atom's field on itself, taking an atom to be all the points that lie nearest to it. With touching spheres as the atoms, it would be −0.0015 meV per magnetic atom, in place of −0.0024.", "In its projected form, r²SCAN sees the spin density only along the direction that is being tested, so a tilt of the spins away from that direction has no exchange field.", "The finest k-mesh has 2,304 points. The directions' energies are summed on it by tetrahedra, which have no smearing but converge more slowly with the k-mesh. The density, the spin and orbital moments and the elements' shares have a Gaussian smearing of 0.1 eV. The PAW data and the cutoff, of 528 eV, are the defaults of the DFT code.", "The remaining notes are on the crystal's structure and ground state.", "Another structure of this formula, one from the Materials Project in space group F-43m, lies 38 meV per atom below the crystal."]}, "run_times": {"this_property": ["r²SCAN single point (8 atoms, 288 k-points, spin-polarised): 26 s on 4 vCPUs (Intel Xeon).", "NumPy and SciPy, dipolar sum over the spin density: 5 s on 4 vCPUs (Intel Xeon).", "r²SCAN single point with force-theorem magnetic anisotropy, continued from the converged state (8 atoms, 288 k-points, 2,304-point k-mesh for the non-self-consistent bands, spin-polarised): 4.9 min on 4 vCPUs (Intel Xeon).", "Together these used 22 vCPU-minutes."]}}